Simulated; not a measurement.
{"formula": "SrLaY2Co", "space_group": "P4/mmm", "property": "orbital make-up of the electronic states", "method": {"name": "r²SCAN, with Löwdin's projections of the states", "program": "our DFT code", "known_error": "In our tests on 61 crystals, our DFT code and VASP agreed within 0.05 eV on a centre and 1 point on a share nine times in ten, but another choice of orbitals often changes a share by 10 to 60% of itself, and typically moves a centre by 0.1 eV, or by 0.3 for an early metal's d and 0.7 for a metal's p."}, "notes": ["Our DFT code projects the states on free atoms' orbitals, made orthogonal by Löwdin's method, and our own script averages over energy, so counts and shares are approximate.", "A shell's centre is the mean energy of the middle 80% of its filled states, over all its element's atoms, and its marks are the means around their 10% and 90% points. Its count includes its share of the bonds, so a formally empty shell has one too.", "Energies are from the Fermi level, and states are counted down to −12 eV, or −17 for La 5d and Y 4d. A shell may have gaps between its marks, so its centre is a mean and needn't be a level. Weight in a distant band can pull a mark far out, and the centre too.", "Densities of states are of both spins, and are converged to about 5%, except beside narrow peaks and in dips. Those at the Fermi level are averaged over about 0.1 eV, so beside a steep edge they take in its tail.", "The rest of the states lies in shells that aren't named, such as most elements' outer s, or in no orbital, as between the atoms. Most metals' empty p shells aren't projected on, so their neighbours' counts and shares take in part of that weight.", "The empty d shell of Sr is projected on for the shares, and not for the counts.", "The d shells of Sr, La and Y are wide enough to take in part of the neighbours' states, so their weight in the filled states and at the Fermi level can be too high.", "The f shell of La is empty in the free atom, so its count is mixed in from other states, and its weight in the filled states and at the Fermi level depends much on the projection.", "The remaining notes are on the crystal's structure and ground state.", "r²SCAN puts the magnetic metals Cr, Fe and Co too low in energy beside many of their compounds, so one that has been made can seem unstable, most of all where that element is among its competing phases."], "caution": "The crystal's structure or ground state is in some doubt; see the notes after the results.", "structure": {"cell": {"a": 5.56, "c": 5.403}, "sites": [["Sr", "1a", 0, 0, 0], ["La", "1c", 0.5, 0.5, 0], ["Y", "2e", 0, 0.5, 0.5], ["Co", "1d", 0.5, 0.5, 0.5]], "relaxed_in": "r²SCAN", "starting_structure": "a calculated one from the Alexandria database"}, "values": {"filled_shells": {"La 5d": {"electrons_per_atom": 2.7, "centre_eV": -1.44, "lower_mark_eV": -2.6, "upper_mark_eV": -0.3}, "La 4f": {"electrons_per_atom": 0.2, "centre_eV": -1.14, "lower_mark_eV": -2.2, "upper_mark_eV": -0.2}, "Y 4d": {"electrons_per_atom": 1.9, "centre_eV": -1.31, "lower_mark_eV": -2.5, "upper_mark_eV": -0.2}, "Co 3d": {"electrons_per_atom": 7.9, "centre_eV": -1.94, "lower_mark_eV": -2.5, "upper_mark_eV": -1.2}}, "states_at_the_fermi_level_per_eV_per_atom": 0.81, "mean_states_per_eV_per_atom_in_ranges_from_the_fermi_level": {"−1.5 to 0 eV": 0.97, "−0.3 to 0 eV": 0.73, "0 to 0.3 eV": 1.14, "0 to 1.5 eV": 1.46}, "shares_at_the_fermi_level_percent": {"Y 4d": 44, "La 5d": 18, "Sr 4d": 15, "Co 3d": 7, "La 4f": 3, "the rest": 12}, "states_at_the_fermi_level_per_eV_per_atom_of_its_element": {"Sr 4d": 0.62, "La 5d": 0.72, "La 4f": 0.11, "Y 4d": 0.9, "Co 3d": 0.29}}, "ground_state": {"method": "r²SCAN", "program": "our DFT code", "energy_above_hull_meV_per_atom": 91, "magnetic_order": "antiferromagnetic"}, "notes_on_the_results": {"notes": ["Within 1.5 eV of the Fermi level the density of states, per eV and atom and averaged over about 0.1 eV, is highest (1.84) at +0.55 eV. Within 1.5 eV of the Fermi level it is lowest (0.69) at −0.50 eV.", "The remaining notes are on the crystal's structure and ground state.", "Only some starts reach its moments, and DFT often gives such a metal moments that the real one lacks, so this one's may not be real."]}, "run_times": {"this_property": ["Our DFT code, r²SCAN single point with density of states, 4 runs (10 atoms, 196 k-points, 864-point k-mesh for the density of states, spin-polarised): 31 to 65 s each on 16 vCPUs, summing to 3.2 min.", "Of these, the runs added for the analysis of the shells (methods run: r²SCAN) used 30 vCPU-minutes.", "Of these, the runs added for the analysis of the Fermi level (methods run: r²SCAN) used 21 vCPU-minutes.", "A calculation may also rest on runs that weren't added for it."]}}